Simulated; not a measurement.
{"material": "amorphous Be₀.₇Y₀.₃O₁.₁₅ on monolayer MoS₂", "family": "amorphous insulators on monolayer channels", "design": {"channel": "MoS2", "host": "Be", "guest": "Y", "share": 0.3, "nitrogen": 0}, "what": "one periodic stack of amorphous Be₀.₇Y₀.₃O₁.₁₅ and monolayer MoS₂, with two interfaces", "formula": "Be46Mo12Y20H8O80S24", "method": "A stack is periodic, with one perfect trigonal prismatic sheet of 12 formula units between the two faces of a film of the insulator. The film was melted and quenched alone by the learned potential PET-MAD, with every mass set to 25 u, and four hydrogens on each face, which extra anions balance (two H₂O in an oxide). Restraints kept it within 21 Å, the anions apart, and each hydrogen on an anion near its face. That potential, with D3's dispersion, laid the sheet on the film and set the stack's height. Then r²SCAN+rVV10 relaxed its atoms for up to about eight steps at Γ, and r²SCAN at one other k-point lined up the sheet and the film's middle by the potentials at their atoms. The insulator's edges are medians over 6 cells of the glass alone, which PET-MAD quenched and r²SCAN relaxed. They are from PBE0 with 1/ε∞ of exact exchange, in one snapshot of PET-MAD's zero-point and 300 K vibrations. The sheet is cut from the 2H crystal, as r²SCAN+rVV10 relaxes that. Its edges are the free sheet's in HSE06, each moved as spin–orbit coupling moves r²SCAN's. The code is our DFT code, but for the crystal, the spin–orbit shifts and the glass's ε∞, which are VASP's.", "check_against_measurements": {"summary": "This method failed its check, against 20 barriers for holes by photoemission on MoS₂ and WS₂ of one or more layers. A change of insulator was 1.31 eV off (root mean square), where 0.5 was allowed and predicting no change gives 1.28. The values were 1.0 eV off, and the worst, one each of TiO₂ and ZnO, 2.5 eV. Three changes of channel on silica were 0.95 eV off, against 0.57. Six conduction edges by internal photoemission were from 0.4 eV too low to 1.4 eV too high. These figures are from before hydrogen was tethered to the anions in the melt. The channel's gap, which the barrier for electrons subtracts, is unchecked, as are the density, the permittivity and the bonds.", "properties": {}}, "caveats": ["The barriers rest on the dipoles of the film's faces, which the potential and the assumed amount of hydrogen set, and the standard errors leave that out. The potential feels no long-range field, and nothing keeps a film unpolarised. So a stack's barriers are for the film's middle, between faces whose own can differ by 2 eV. An insulator that is grown on a sheet may meet it quite differently, and its screening of the sheet's gap isn't included.", "A stack has a gap if r²SCAN gives it over 0.3 eV at its one k-point. The others are averaged in, and the mean is unsound if they are the majority.", "By our own rule, a cell is partly crystallised if its cations' strongest Bragg peak is over half a perfect crystal's. Glassy ones have 0.15 to 0.4 of it, and some lie between.", "The hybrid's gaps of these glasses can miss those of real films by about 2 eV either way. Silica's is 9.9 eV against a measured 8.9 (Afanas'ev and Stesmans, 2000).", "The quick quench leaves defects in some films, such as molecules of water, or silicon with under four anions."], "this_stack": {"electron_barrier_ev": 3.498, "hole_barrier_ev": 1.351, "r2scan_gap_at_one_k_point_ev": 1.753}, "mean_of_all_stacks": {"electron_barrier_ev": 3.649, "hole_barrier_ev": 1.206, "percent_with_a_gap": 100.0}, "partly_crystallised": false, "strongest_bragg_peak_of_the_cations": 0.209, "closest_pair_across_without_hydrogen": {"atoms": "S–O", "angstrom": 3.0}, "hydrogens_on_no_anion": 0, "oxygens_with_two_or_more_hydrogens": 0, "quench_ps": 15.3, "structure_from_learned_potential": {"lattice_angstrom": [[11.0, 0.0, 0.0], [-5.5, 9.526, 0.0], [0.0, 0.0, 22.609]], "sites_fractional": [["Mo", 0.1567, 0.6628, 0.0623], ["S", 0.8257, 0.3308, 0.9926], ["S", 0.8241, 0.332, 0.1301], ["Mo", 0.323, 0.9962, 0.0624], ["S", 0.992, 0.6639, 0.9928], ["S", 0.9898, 0.6629, 0.1306], ["Mo", 0.1574, 0.164, 0.0625], ["S", 0.8239, 0.8303, 0.993], ["S", 0.8247, 0.8312, 0.1291], ["Mo", 0.3232, 0.4963, 0.0626], ["S", 0.9928, 0.1654, 0.9931], ["S", 0.9907, 0.1637, 0.1311], ["Mo", 0.4896, 0.83, 0.0619], ["S", 0.1572, 0.4961, 0.9939], ["S", 0.1571, 0.4973, 0.1315], ["Mo", 0.4898, 0.3305, 0.0619], ["S", 0.1562, 0.9976, 0.9939], ["S", 0.1557, 0.9958, 0.1308], ["Mo", 0.6564, 0.663, 0.0615], ["S", 0.3232, 0.3303, 0.9936], ["S", 0.3242, 0.3304, 0.1314], ["Mo", 0.8255, 0.9989, 0.0614], ["S", 0.4886, 0.663, 0.9929], ["S", 0.4911, 0.6643, 0.1309], ["Mo", 0.6579, 0.1657, 0.0613], ["S", 0.3232, 0.8282, 0.9936], ["S", 0.3235, 0.8301, 0.1313], ["Mo", 0.8247, 0.4977, 0.0612], ["S", 0.4903, 0.1646, 0.9933], ["S", 0.4911, 0.1649, 0.1307], ["Mo", 0.9911, 0.8293, 0.0615], ["S", 0.6564, 0.4972, 0.9932], ["S", 0.6571, 0.4965, 0.13], ["Mo", 0.9914, 0.3306, 0.0623], ["S", 0.658, 0.998, 0.9928], ["S", 0.6567, 0.9991, 0.1295], ["O", 0.8968, 0.972, 0.7423], ["Be", 0.2871, 0.3545, 0.5486], ["Be", 0.0545, 0.5573, 0.3689], ["Y", 0.9714, 0.2892, 0.3253], ["Y", 0.7215, 0.2541, 0.5524], ["O", 0.917, 0.4758, 0.3268], ["O", 0.3647, 0.5522, 0.28], ["O", 0.6514, 0.5221, 0.3572], ["Be", 0.6611, 0.1477, 0.697], ["O", 0.2998, 0.719, 0.6677], ["Y", 0.0406, 0.4884, 0.4865], ["O", 0.111, 0.2366, 0.7169], ["Be", 0.2374, 0.3438, 0.6692], ["O", 0.1191, 0.8053, 0.2646], ["O", 0.3868, 0.156, 0.7492], ["Y", 0.5664, 0.39, 0.7813], ["Be", 0.8257, 0.0913, 0.4226], ["Be", 0.3809, 0.041, 0.3076], ["Be", 0.881, 0.833, 0.7161], ["O", 0.7808, 0.8852, 0.5401], ["O", 0.9477, 0.325, 0.5776], ["Be", 0.8658, 0.4846, 0.8167], ["O", 0.3238, 0.8638, 0.5657], ["O", 0.6187, 0.601, 0.619], ["O", 0.9512, 0.1339, 0.8407], ["O", 0.3889, 0.0284, 0.4754], ["Be", 0.994, 0.2267, 0.5419], ["O", 0.6004, 0.8227, 0.7303], ["O", 0.5632, 0.6582, 0.4305], ["O", 0.2148, 0.5653, 0.858], ["O", 0.491, 0.2867, 0.4098], ["O", 0.6109, 0.0207, 0.5447], ["O", 0.2006, 0.6905, 0.3448], ["Be", 0.6252, 0.7009, 0.7473], ["O", 0.7627, 0.9956, 0.6472], ["O", 0.5382, 0.1844, 0.3018], ["Be", 0.4857, 0.3989, 0.3628], ["Y", 0.0099, 0.9978, 0.4889], ["O", 0.8022, 0.4714, 0.7506], ["Be", 0.9457, 0.6265, 0.6], ["Be", 0.3073, 0.3893, 0.2817], ["O", 0.7832, 0.6368, 0.4639], ["O", 0.3084, 0.0269, 0.3708], ["O", 0.5228, 0.5903, 0.7902], ["Be", 0.4466, 0.9963, 0.8453], ["Be", 0.0472, 0.86, 0.661], ["O", 0.5025, 0.0487, 0.6856], ["Be", 0.7487, 0.4164, 0.6809], ["O", 0.3485, 0.3962, 0.3921], ["Be", 0.0748, 0.0777, 0.7244], ["O", 0.7688, 0.3685, 0.4658], ["Be", 0.2474, 0.5697, 0.6894], ["O", 0.7527, 0.2785, 0.6581], ["Be", 0.1395, 0.1071, 0.6072], ["Be", 0.386, 0.1276, 0.4243], ["O", 0.2594, 0.1622, 0.4613], ["O", 0.9417, 0.8761, 0.8498], ["O", 0.3918, 0.9131, 0.285], ["O", 0.9988, 0.1026, 0.5857], ["Y", 0.3413, 0.5975, 0.3912], ["O", 0.0035, 0.8634, 0.4073], ["Be", 0.9251, 0.9257, 0.3628], ["O", 0.8119, 0.1701, 0.2565], ["Y", 0.1278, 0.3448, 0.8151], ["O", 0.8811, 0.1465, 0.4916], ["O", 0.9668, 0.0818, 0.3919], ["Be", 0.725, 0.9831, 0.5076], ["O", 0.3506, 0.9031, 0.7844], ["Y", 0.4114, 0.7343, 0.8075], ["Be", 0.4126, 0.0272, 0.7426], ["O", 0.8867, 0.5366, 0.545], ["O", 0.2876, 0.0943, 0.2675], ["Y", 0.7593, 0.139, 0.8373], ["O", 0.1385, 0.0308, 0.6695], ["O", 0.6786, 0.8726, 0.2462], ["O", 0.1672, 0.5996, 0.5675], ["O", 0.279, 0.6846, 0.4655], ["O", 0.7519, 0.1156, 0.7409], ["O", 0.2048, 0.0358, 0.5632], ["Be", 0.8486, 0.9443, 0.6039], ["O", 0.4216, 0.4161, 0.5121], ["O", 0.0041, 0.6317, 0.8354], ["O", 0.0883, 0.7703, 0.6159], ["Be", 0.8009, 0.5145, 0.4891], ["O", 0.0009, 0.7863, 0.7271], ["O", 0.2648, 0.2716, 0.6099], ["O", 0.0047, 0.6297, 0.4217], ["Y", 0.121, 0.8516, 0.8152], ["O", 0.5308, 0.791, 0.3478], ["O", 0.699, 0.9421, 0.4397], ["Be", 0.436, 0.23, 0.2735], ["Be", 0.3337, 0.1149, 0.5182], ["O", 0.1642, 0.4345, 0.6506], ["O", 0.9403, 0.383, 0.8311], ["Be", 0.7482, 0.9666, 0.7187], ["O", 0.1555, 0.2856, 0.2921], ["Y", 0.6136, 0.001, 0.3031], ["O", 0.7236, 0.4514, 0.8551], ["Y", 0.9314, 0.224, 0.665], ["Be", 0.7642, 0.673, 0.6481], ["O", 0.7705, 0.1668, 0.3738], ["O", 0.745, 0.6801, 0.7238], ["Be", 0.381, 0.4769, 0.7586], ["O", 0.4532, 0.7131, 0.5592], ["Be", 0.3187, 0.7077, 0.5335], ["Y", 0.6108, 0.6707, 0.2895], ["O", 0.13, 0.0608, 0.7894], ["O", 0.2726, 0.5329, 0.7524], ["Be", 0.9541, 0.7314, 0.4529], ["Be", 0.6927, 0.6412, 0.407], ["Y", 0.5918, 0.6462, 0.5266], ["O", 0.8867, 0.8355, 0.6404], ["O", 0.5627, 0.1764, 0.8347], ["O", 0.0947, 0.4471, 0.3963], ["O", 0.3318, 0.3343, 0.8044], ["O", 0.787, 0.658, 0.2479], ["O", 0.0704, 0.8215, 0.5024], ["O", 0.4827, 0.1693, 0.562], ["Y", 0.1891, 0.1516, 0.3542], ["O", 0.1538, 0.3618, 0.5301], ["Be", 0.8682, 0.6262, 0.7224], ["Be", 0.1396, 0.9552, 0.2672], ["Be", 0.458, 0.0087, 0.5348], ["Be", 0.1271, 0.4457, 0.5863], ["O", 0.3962, 0.4288, 0.6944], ["O", 0.8428, 0.5754, 0.653], ["Be", 0.1655, 0.8731, 0.5593], ["O", 0.0204, 0.9554, 0.3034], ["O", 0.77, 0.7883, 0.3619], ["O", 0.5531, 0.9384, 0.8543], ["O", 0.3076, 0.9715, 0.8797], ["Y", 0.933, 0.6991, 0.3211], ["O", 0.4336, 0.3634, 0.2911], ["Be", 0.28, 0.1819, 0.7841], ["Be", 0.3795, 0.3336, 0.4516], ["Y", 0.7006, 0.332, 0.3711], ["O", 0.5861, 0.3754, 0.6791], ["Be", 0.0672, 0.5403, 0.8506], ["Be", 0.9689, 0.0127, 0.8139], ["Y", 0.5181, 0.8615, 0.6316], ["Be", 0.6362, 0.8114, 0.4004], ["Be", 0.5327, 0.4773, 0.6591], ["Y", 0.3918, 0.1743, 0.6475], ["Be", 0.2417, 0.7939, 0.2922], ["Y", 0.2223, 0.8359, 0.4273], ["Be", 0.2156, 0.7306, 0.6139], ["H", 0.3131, 0.5895, 0.2603], ["H", 0.8243, 0.181, 0.2145], ["H", 0.8333, 0.7111, 0.213], ["H", 0.7687, 0.9283, 0.2278], ["H", 0.5715, 0.2274, 0.8708], ["H", 0.7369, 0.4981, 0.8923], ["H", 0.3089, 0.0053, 0.9189], ["H", 0.8619, 0.8192, 0.874]]}, "structure_after_r2scan": {"lattice_angstrom": [[11.0, 0.0, 0.0], [-5.5, 9.526, 0.0], [0.0, 0.0, 22.609]], "sites_fractional": [["Mo", 0.1377, 0.6703, 0.0624], ["S", 0.805, 0.3369, 0.9929], ["S", 0.8039, 0.339, 0.1314], ["Mo", 0.3043, 0.0032, 0.0626], ["S", 0.9717, 0.6703, 0.9922], ["S", 0.9706, 0.6704, 0.1306], ["Mo", 0.1379, 0.1706, 0.0622], ["S", 0.8036, 0.8377, 0.9924], ["S", 0.8059, 0.8379, 0.1293], ["Mo", 0.3039, 0.504, 0.0623], ["S", 0.9715, 0.172, 0.9932], ["S", 0.9718, 0.1702, 0.1313], ["Mo", 0.4711, 0.8376, 0.0623], ["S", 0.1365, 0.5031, 0.9937], ["S", 0.1379, 0.5043, 0.1322], ["Mo", 0.4702, 0.3377, 0.0619], ["S", 0.1386, 0.0048, 0.9929], ["S", 0.1367, 0.0025, 0.1311], ["Mo", 0.637, 0.6707, 0.0617], ["S", 0.3034, 0.3376, 0.9927], ["S", 0.3042, 0.3373, 0.1315], ["Mo", 0.8045, 0.0051, 0.0619], ["S", 0.47, 0.6708, 0.9927], ["S", 0.4712, 0.6708, 0.1313], ["Mo", 0.638, 0.1715, 0.0623], ["S", 0.3043, 0.8356, 0.9937], ["S", 0.3043, 0.8369, 0.1319], ["Mo", 0.8041, 0.5044, 0.0615], ["S", 0.4716, 0.1716, 0.9936], ["S", 0.471, 0.1713, 0.1316], ["Mo", 0.9716, 0.8371, 0.0609], ["S", 0.6367, 0.5044, 0.9928], ["S", 0.6367, 0.5035, 0.1307], ["Mo", 0.9709, 0.3375, 0.063], ["S", 0.6381, 0.0053, 0.9931], ["S", 0.6373, 0.0051, 0.1311], ["O", 0.9018, 0.9702, 0.7424], ["Be", 0.2925, 0.3526, 0.5484], ["Be", 0.057, 0.5547, 0.3686], ["Y", 0.9741, 0.2887, 0.3239], ["Y", 0.7258, 0.254, 0.5526], ["O", 0.9199, 0.4735, 0.3259], ["O", 0.3684, 0.5505, 0.2806], ["O", 0.6569, 0.5199, 0.3565], ["Be", 0.6664, 0.1455, 0.6962], ["O", 0.304, 0.7169, 0.668], ["Y", 0.044, 0.4842, 0.4861], ["O", 0.1168, 0.2345, 0.7168], ["Be", 0.2435, 0.3429, 0.669], ["O", 0.1195, 0.8005, 0.2637], ["O", 0.3929, 0.154, 0.7497], ["Y", 0.5722, 0.3886, 0.7823], ["Be", 0.831, 0.0887, 0.422], ["Be", 0.3827, 0.0369, 0.3066], ["Be", 0.8858, 0.8314, 0.716], ["O", 0.7848, 0.8829, 0.5399], ["O", 0.952, 0.3221, 0.5771], ["Be", 0.8721, 0.4842, 0.8184], ["O", 0.3286, 0.8609, 0.5653], ["O", 0.6245, 0.5987, 0.6187], ["O", 0.9578, 0.1331, 0.841], ["O", 0.3928, 0.0259, 0.475], ["Be", 0.9993, 0.2245, 0.5417], ["O", 0.6048, 0.8205, 0.7315], ["O", 0.5663, 0.6554, 0.4297], ["O", 0.2213, 0.5626, 0.8596], ["O", 0.495, 0.2837, 0.4095], ["O", 0.6165, 0.0199, 0.5443], ["O", 0.2034, 0.6875, 0.3445], ["Be", 0.631, 0.6992, 0.7482], ["O", 0.7657, 0.9914, 0.6471], ["O", 0.5406, 0.1802, 0.3007], ["Be", 0.4902, 0.3958, 0.3621], ["Y", 0.0126, 0.9954, 0.4885], ["O", 0.8084, 0.4706, 0.7521], ["Be", 0.9505, 0.6234, 0.6001], ["Be", 0.311, 0.3878, 0.2829], ["O", 0.7865, 0.6334, 0.4637], ["O", 0.311, 0.0238, 0.3702], ["O", 0.5292, 0.5878, 0.791], ["Be", 0.4537, 0.9987, 0.8452], ["Be", 0.0529, 0.8579, 0.6611], ["O", 0.5075, 0.0459, 0.6853], ["Be", 0.7539, 0.4141, 0.6813], ["O", 0.3529, 0.3936, 0.391], ["Be", 0.0806, 0.076, 0.7246], ["O", 0.7741, 0.3657, 0.4652], ["Be", 0.2517, 0.5674, 0.6896], ["O", 0.7577, 0.277, 0.6578], ["Be", 0.1449, 0.1052, 0.6073], ["Be", 0.3883, 0.1246, 0.4239], ["O", 0.2631, 0.1598, 0.461], ["O", 0.9477, 0.8756, 0.8513], ["O", 0.3931, 0.9086, 0.2836], ["O", 0.0036, 0.1006, 0.5861], ["Y", 0.3441, 0.5946, 0.3915], ["O", 0.0068, 0.8603, 0.407], ["Be", 0.9288, 0.9218, 0.363], ["O", 0.8132, 0.1671, 0.2551], ["Y", 0.1353, 0.344, 0.8151], ["O", 0.8881, 0.1439, 0.4909], ["O", 0.9702, 0.0772, 0.3919], ["Be", 0.7297, 0.9822, 0.5075], ["O", 0.3566, 0.9015, 0.7849], ["Y", 0.4185, 0.7339, 0.8071], ["Be", 0.4173, 0.0246, 0.7422], ["O", 0.8891, 0.5324, 0.5453], ["O", 0.2894, 0.0903, 0.2666], ["Y", 0.7666, 0.1387, 0.8356], ["O", 0.1449, 0.0287, 0.6699], ["O", 0.6781, 0.8685, 0.2445], ["O", 0.1703, 0.597, 0.5677], ["O", 0.2809, 0.681, 0.4654], ["O", 0.7579, 0.1142, 0.7402], ["O", 0.2092, 0.0333, 0.5632], ["Be", 0.8524, 0.9413, 0.6037], ["O", 0.4265, 0.4143, 0.5112], ["O", 0.0113, 0.6313, 0.8374], ["O", 0.0933, 0.7682, 0.6158], ["Be", 0.8053, 0.5115, 0.4888], ["O", 0.0061, 0.7844, 0.7278], ["O", 0.2709, 0.2699, 0.61], ["O", 0.0071, 0.6264, 0.4214], ["Y", 0.127, 0.8502, 0.8151], ["O", 0.5343, 0.7909, 0.3481], ["O", 0.7031, 0.9405, 0.4396], ["Be", 0.4383, 0.2266, 0.2729], ["Be", 0.3378, 0.1116, 0.5182], ["O", 0.1681, 0.4323, 0.6508], ["O", 0.9451, 0.3821, 0.8327], ["Be", 0.7523, 0.9639, 0.7186], ["O", 0.1584, 0.2835, 0.2919], ["Y", 0.6154, 0.9985, 0.3027], ["O", 0.7302, 0.453, 0.8577], ["Y", 0.9373, 0.22, 0.664], ["Be", 0.7694, 0.6703, 0.6484], ["O", 0.7755, 0.1645, 0.373], ["O", 0.7502, 0.6782, 0.7241], ["Be", 0.3872, 0.4763, 0.7587], ["O", 0.457, 0.7101, 0.5585], ["Be", 0.3221, 0.7053, 0.5333], ["Y", 0.6126, 0.6694, 0.2911], ["O", 0.1356, 0.0595, 0.7898], ["O", 0.2786, 0.5326, 0.7529], ["Be", 0.9577, 0.7289, 0.4527], ["Be", 0.6963, 0.6383, 0.407], ["Y", 0.5982, 0.6453, 0.5261], ["O", 0.8917, 0.8332, 0.6405], ["O", 0.5716, 0.1799, 0.8351], ["O", 0.0971, 0.444, 0.3956], ["O", 0.3372, 0.3328, 0.8043], ["O", 0.7892, 0.6611, 0.2465], ["O", 0.0743, 0.8188, 0.5022], ["O", 0.4868, 0.1667, 0.5621], ["Y", 0.1897, 0.1478, 0.3543], ["O", 0.1594, 0.3602, 0.5302], ["Be", 0.8734, 0.6242, 0.7231], ["Be", 0.141, 0.9511, 0.267], ["Be", 0.4632, 0.0066, 0.5344], ["Be", 0.1306, 0.4435, 0.5863], ["O", 0.4018, 0.4301, 0.6942], ["O", 0.8487, 0.573, 0.6537], ["Be", 0.1701, 0.8706, 0.5591], ["O", 0.0216, 0.9516, 0.3029], ["O", 0.7732, 0.7857, 0.3619], ["O", 0.559, 0.9393, 0.8549], ["O", 0.3149, 0.9788, 0.8792], ["Y", 0.9326, 0.6934, 0.3207], ["O", 0.4378, 0.3612, 0.2902], ["Be", 0.2861, 0.1802, 0.7844], ["Be", 0.3841, 0.3311, 0.4509], ["Y", 0.704, 0.3286, 0.3712], ["O", 0.5914, 0.3743, 0.6801], ["Be", 0.0738, 0.5384, 0.8517], ["Be", 0.9754, 0.0117, 0.8144], ["Y", 0.5221, 0.859, 0.6307], ["Be", 0.6398, 0.8098, 0.4007], ["Be", 0.538, 0.476, 0.6595], ["Y", 0.3973, 0.1723, 0.6478], ["Be", 0.2425, 0.7899, 0.2915], ["Y", 0.2247, 0.8328, 0.427], ["Be", 0.2198, 0.728, 0.614], ["H", 0.3148, 0.5895, 0.2641], ["H", 0.8293, 0.1701, 0.2133], ["H", 0.8398, 0.7273, 0.2154], ["H", 0.7735, 0.9258, 0.2311], ["H", 0.5883, 0.2323, 0.8715], ["H", 0.7509, 0.5169, 0.89], ["H", 0.3217, 0.0339, 0.9132], ["H", 0.8645, 0.8179, 0.8736]]}, "definitions": "The barrier for holes is the channel's valence edge less the insulator's, and that for electrons is the insulator's conduction edge less the channel's. By our own rule, the glass's valence edge passes over one filled level for every 20 anions, which in oxides usually puts it 0.2 to 0.7 eV under the highest, and with nitrogen can put it further. Its conduction edge passes over up to as many empty levels that are spread over fewer than ten atoms.", "run_times": ["r²SCAN and HSE06 on the channel in our DFT code, 2 runs (3 to 12 atoms): 8 to 30 s each on 16 vCPUs (AMD EPYC, Intel Xeon).", "melt, quench and vibrations of the glass with PET-MAD, 6 runs (129 atoms): 2,192 to 3,341 s each on 4 vCPUs (AMD EPYC).", "r²SCAN relaxation of the glass in our DFT code, 6 runs (129 atoms): 73 to 225 s each on 16 vCPUs (AMD EPYC, Intel Xeon).", "levels of the glass in our DFT code, once with HSE06 and twice with dielectric-dependent PBE0, 6 runs (129 atoms): 179 to 435 s each on 16 vCPUs (AMD EPYC, Intel Xeon).", "melt and quench of the film with PET-MAD, 16 runs (154 atoms): 1,978 to 3,199 s each on 4 vCPUs (AMD EPYC).", "relaxation of the sheet on the film with PET-MAD and D3, 16 runs (190 atoms): 588 to 1,323 s each on 4 vCPUs (AMD EPYC).", "r²SCAN+rVV10 relaxation of the stack in our DFT code, 16 runs (190 atoms): 67 to 285 s each on 16 vCPUs (AMD EPYC)."]}